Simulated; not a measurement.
{"formula": "CsRa2Nb3O10", "space_group": "P4/mmm", "property": "electric field gradients and quadrupole couplings", "method": {"name": "r²SCAN", "program": "dft", "known_error": "In our tests on 74 crystals, 83 quadrupole couplings of various elements lay typically 10% from the measured ones, and within 25% four times in five, though small ones can be far off."}, "notes": ["The gradients are for atoms at rest. Vzz is the tensor's principal value of largest size. A coupling is the size of eQVzz/h, for the isotope's tabulated quadrupole moment Q (Stone, IAEA, INDC(NDS)-0833, 2021). A site's number counts its element's sites in the structure's order.", "We haven't compared a gradient at Ra with measurement, so the known error doesn't cover it.", "The values leave out spin–orbit coupling.", "The remaining notes are on the crystal's structure and ground state.", "Nearly all the compounds of Ra from which the hull is built are copies of like elements' compounds, so a missing competing phase is likelier than usual.", "The gap in r²SCAN is typically 20 to 30% too narrow, by our tests.", "With spin–orbit coupling a gap in r²SCAN is usually too narrow, so it needn't be nearer the real one than the gap without."], "values": {"sites": {"Cs": {"Vzz_1e21_V_per_m2": 1.98, "asymmetry": 0.0, "isotope": "133Cs", "quadrupole_coupling_size_MHz": 0.164, "highest_NQR_line_MHz": 0.035}, "Ra": {"Vzz_1e21_V_per_m2": 4.86, "asymmetry": 0.0}, "Nb1": {"Vzz_1e21_V_per_m2": -7.43, "asymmetry": 0.0, "Vzz_axis": "along c (towards a neighbouring O)", "isotope": "93Nb", "quadrupole_coupling_size_MHz": 57.5, "highest_NQR_line_MHz": 9.58}, "Nb2": {"Vzz_1e21_V_per_m2": 9.1, "asymmetry": 0.0, "Vzz_axis": "along c (towards a neighbouring O)", "isotope": "93Nb", "quadrupole_coupling_size_MHz": 70.4, "highest_NQR_line_MHz": 11.7}, "O1": {"Vzz_1e21_V_per_m2": -1.53, "asymmetry": 0.58, "isotope": "17O", "quadrupole_coupling_size_MHz": 0.948, "highest_NQR_line_MHz": 0.269}, "O2": {"Vzz_1e21_V_per_m2": -1.67, "asymmetry": 0.0, "isotope": "17O", "quadrupole_coupling_size_MHz": 1.03, "highest_NQR_line_MHz": 0.31}, "O3": {"Vzz_1e21_V_per_m2": 0.6, "asymmetry": 0.0, "isotope": "17O", "quadrupole_coupling_size_MHz": 0.369, "highest_NQR_line_MHz": 0.111}, "O4": {"Vzz_1e21_V_per_m2": 3.89, "asymmetry": 0.11, "isotope": "17O", "quadrupole_coupling_size_MHz": 2.41, "highest_NQR_line_MHz": 0.72}}}, "structure": {"cell": {"a": 3.983, "c": 16.223}, "sites": [["Cs", "1a", 0, 0, 0], ["Ra", "2g", 0, 0, 0.3557], ["Nb", "1d", 0.5, 0.5, 0.5], ["Nb", "2h", 0.5, 0.5, 0.2032], ["O", "2e", 0, 0.5, 0.5], ["O", "2h", 0.5, 0.5, 0.0955], ["O", "2h", 0.5, 0.5, 0.3785], ["O", "4i", 0, 0.5, 0.2281]], "relaxed_in": "r²SCAN", "starting_structure": "a guess, made by putting other elements into another crystal's structure, with its cell estimated from like compounds, by learned potentials and a fit to DFT's volumes"}, "ground_state": {"method": "r²SCAN", "program": "dft", "energy_above_hull_meV_per_atom": 9, "magnetic_order": "none"}, "notes_on_the_results": {"notes": ["By Löwdin's projections, Nb1's d orbitals hold 3.07 electrons, and dxy + dx²−y² − (dxz + dyz)/2 − dz² is −0.11, with z along the axis of Vzz; Nb2's d orbitals hold 3.07 electrons, and dxy + dx²−y² − (dxz + dyz)/2 − dz² is −0.19, with z along the axis of Vzz. These counts move charge from anions to cations, so they compare only between sites with like neighbours, and to about 0.03 electron. A positive imbalance makes Vzz more positive, but uneven p orbitals, which aren't counted, often outweigh it."]}, "run_times": {"this_property": ["r²SCAN single point with electric field gradients (16 atoms, 196 k-points): 22 s on 4 vCPUs (Intel Xeon).", "r²SCAN single point (16 atoms, 196 k-points): 34 s on 4 vCPUs (Intel Xeon).", "Together these used 3.7 vCPU-minutes."]}}